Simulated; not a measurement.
{"formula": "Ni3Al", "space_group": "Pm-3m", "property": "the elastic constants, and the bulk, shear and Young's moduli", "method": {"name": "small strains, starting from the crystal as relaxed in revPBE", "program": "our DFT code", "run_in": "revPBE", "as_run": ["Our DFT code strained the relaxed crystal, in revPBE."], "in_general": "The cell is strained slightly along each independent direction, its atoms are relaxed, and the elastic constants are read from the stresses, in the ground state's own method and magnetic order. The moduli are Hill's means for a dense polycrystal at 0 K. They say how a perfect crystal gives at first, and nothing of when it yields or breaks. Our DFT code, VASP or ABINIT gives the forces and stresses, and our own scripts fit the constants to them. Outside our DFT code they also relax the atoms, and they correct VASP's stress for its cutoff."}, "notes": ["Our DFT code strained the relaxed crystal, in revPBE."], "structure": {"cell": {"a": 3.589}, "sites": [["Ni", "3c", 0, 0.5, 0.5], ["Al", "1a", 0, 0, 0]], "relaxed_in": "revPBE", "starting_structure": "a calculated one from the Materials Project"}, "values": {"bulk_modulus_in_GPa": 172, "shear_modulus_in_GPa": 85, "Young's_modulus_in_GPa": 218}, "notes_on_the_results": {"notes": ["Elastic constants in GPa (atoms relaxed under strains of about 2%): C₁₁ = 234, C₁₂ = 141, C₄₄ = 126.", "A polycrystal, by Hill's mean: bulk modulus 172 GPa, shear modulus 84.5 GPa, Young's modulus 218 GPa, Poisson's ratio 0.29."]}, "run_times": {"this_calculation": ["Our DFT code, revPBE relaxation in a fixed cell for the elastic constants, 3 runs (4 atoms, 21×21×21 k-mesh, spin-polarised, 1 step): 5 to 32 s each on 16 vCPUs, summing to 60 s."]}}